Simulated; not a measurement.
{"material": "amorphous B₀.₈Hf₀.₂O₁.₆ on monolayer MoTe₂", "family": "amorphous insulators on monolayer channels", "design": {"channel": "MoTe2", "host": "B", "guest": "Hf", "share": 0.2, "nitrogen": 0}, "what": "one cell of amorphous B₀.₈Hf₀.₂O₁.₆", "formula": "Hf9B36O72", "method": "Quenched from the melt with the learned potential PET-MAD, which also gave the vibrations, and relaxed with its cell in r²SCAN (our DFT code). The gap with vibrations is from one snapshot, so its difference from the gap at rest is noisy. A gap is at Γ. It passes over one filled level for every 20 anions, and up to as many empty ones that are spread over fewer than ten atoms. The optical permittivity is from r²SCAN in VASP.", "check_against_measurements": {"summary": "This method failed its check, against 20 barriers for holes by photoemission on MoS₂ and WS₂ of one or more layers. A change of insulator was 1.31 eV off (root mean square), where 0.5 was allowed and predicting no change gives 1.28. The values were 1.0 eV off, and the worst, one each of TiO₂ and ZnO, 2.5 eV. Three changes of channel on silica were 0.95 eV off, against 0.57. Six conduction edges by internal photoemission were from 0.4 eV too low to 1.4 eV too high. These figures are from before hydrogen was tethered to the anions in the melt. The channel's gap, which the barrier for electrons subtracts, is unchecked, as are the density, the permittivity and the bonds.", "properties": {}}, "caveats": ["By our own rule, a cell is partly crystallised if its cations' strongest Bragg peak is over half a perfect crystal's. Glassy ones have 0.15 to 0.4 of it, and some lie between.", "The hybrid's gaps of these glasses can miss those of real films by about 2 eV either way. Silica's is 9.9 eV against a measured 8.9 (Afanas'ev and Stesmans, 2000)."], "quench_ps": 14.1, "partly_crystallised": false, "density_g_cm3": 3.218, "optical_permittivity_zz": 2.346, "gap_ev": {"r2scan": 5.816, "hse06": 6.674, "dielectric_dependent_pbe0": 9.239, "dielectric_dependent_pbe0_with_vibrations": 8.927}, "cations": {"B": {"anions_around": 3.0, "median_bond_angstrom": 1.366}, "Hf": {"anions_around": 5.667, "median_bond_angstrom": 2.029}}, "largest_force_left_ev_angstrom": 0.043, "structure_from_learned_potential": {"lattice_angstrom": [[11.804, 0.0, 0.0], [0.0, 11.804, 0.0], [0.0, 0.0, 11.804]], "sites_fractional": [["O", 0.2788, 0.6136, 0.7857], ["B", 0.5852, 0.0359, 0.1625], ["O", 0.6977, 0.6771, 0.3226], ["O", 0.4555, 0.561, 0.7064], ["B", 0.3803, 0.641, 0.7297], ["O", 0.1788, 0.0197, 0.8748], ["Hf", 0.9692, 0.5884, 0.666], ["Hf", 0.5893, 0.4113, 0.9668], ["B", 0.2431, 0.0914, 0.3224], ["O", 0.6328, 0.3994, 0.6215], ["O", 0.2498, 0.8529, 0.7869], ["B", 0.5696, 0.2264, 0.0885], ["O", 0.2493, 0.1342, 0.0151], ["B", 0.2172, 0.5851, 0.523], ["O", 0.2861, 0.3418, 0.7036], ["O", 0.2346, 0.2999, 0.1312], ["B", 0.1747, 0.6044, 0.7437], ["B", 0.8765, 0.8113, 0.8369], ["O", 0.1876, 0.6586, 0.4436], ["Hf", 0.2891, 0.7871, 0.122], ["O", 0.3803, 0.4408, 0.3361], ["O", 0.5125, 0.3242, 0.0895], ["O", 0.4166, 0.6346, 0.3089], ["O", 0.835, 0.9643, 0.3284], ["O", 0.5761, 0.943, 0.0921], ["B", 0.7205, 0.7406, 0.9463], ["O", 0.8631, 0.7168, 0.7642], ["O", 0.5388, 0.9417, 0.6036], ["B", 0.6461, 0.4291, 0.3207], ["O", 0.5139, 0.3424, 0.83], ["O", 0.7368, 0.3659, 0.8606], ["B", 0.1764, 0.9442, 0.7894], ["O", 0.2009, 0.3785, 0.3946], ["O", 0.1005, 0.2651, 0.6938], ["O", 0.5395, 0.7806, 0.383], ["O", 0.2458, 0.1832, 0.5858], ["O", 0.9183, 0.2367, 0.0549], ["B", 0.455, 0.5256, 0.3127], ["B", 0.0016, 0.314, 0.7165], ["O", 0.9939, 0.2778, 0.2362], ["O", 0.4906, 0.5469, 0.9721], ["Hf", 0.4456, 0.3947, 0.6932], ["B", 0.7414, 0.1586, 0.6093], ["B", 0.5819, 0.3656, 0.5191], ["O", 0.4738, 0.3316, 0.5338], ["B", 0.0873, 0.9676, 0.3727], ["B", 0.7563, 0.4986, 0.1641], ["Hf", 0.1008, 0.4006, 0.2634], ["O", 0.6456, 0.7669, 0.028], ["O", 0.0239, 0.5341, 0.3161], ["O", 0.5622, 0.5003, 0.2834], ["O", 0.1994, 0.9888, 0.3629], ["B", 0.8044, 0.6675, 0.2763], ["O", 0.9599, 0.4134, 0.6586], ["O", 0.6586, 0.0318, 0.2539], ["B", 0.6514, 0.7547, 0.3962], ["B", 0.2464, 0.4119, 0.0866], ["O", 0.8187, 0.5966, 0.1871], ["O", 0.1502, 0.7493, 0.2009], ["O", 0.2286, 0.1148, 0.2109], ["O", 0.0735, 0.6131, 0.7972], ["B", 0.7791, 0.6345, 0.7869], ["B", 0.6546, 0.8589, 0.0982], ["O", 0.9482, 0.6883, 0.5364], ["B", 0.2436, 0.1835, 0.1189], ["B", 0.4335, 0.9866, 0.5877], ["O", 0.7983, 0.5453, 0.717], ["O", 0.4181, 0.0864, 0.5338], ["O", 0.5272, 0.1314, 0.1413], ["O", 0.1007, 0.9564, 0.7007], ["Hf", 0.8104, 0.2257, 0.9318], ["O", 0.8129, 0.8108, 0.9321], ["Hf", 0.8836, 0.8326, 0.4754], ["O", 0.7991, 0.2458, 0.5695], ["B", 0.6391, 0.9901, 0.6275], ["B", 0.2957, 0.4392, 0.4139], ["O", 0.7045, 0.6502, 0.8718], ["O", 0.7415, 0.8659, 0.177], ["O", 0.0135, 0.0563, 0.3497], ["O", 0.7176, 0.8086, 0.4739], ["O", 0.6935, 0.0665, 0.557], ["B", 0.4573, 0.7438, 0.3085], ["O", 0.171, 0.4827, 0.1355], ["B", 0.9119, 0.0502, 0.2971], ["B", 0.3823, 0.5517, 0.0076], ["O", 0.741, 0.424, 0.2557], ["B", 0.3208, 0.1451, 0.5075], ["O", 0.9221, 0.9225, 0.6121], ["B", 0.7423, 0.954, 0.2526], ["O", 0.2999, 0.1598, 0.3936], ["O", 0.1531, 0.5854, 0.6255], ["O", 0.7831, 0.064, 0.8878], ["O", 0.95, 0.8923, 0.8103], ["B", 0.7305, 0.061, 0.7884], ["O", 0.4064, 0.818, 0.2373], ["O", 0.9212, 0.2712, 0.7885], ["B", 0.9328, 0.2129, 0.1663], ["O", 0.8924, 0.7314, 0.3194], ["O", 0.3974, 0.7504, 0.695], ["O", 0.7205, 0.476, 0.0603], ["O", 0.2628, 0.9293, 0.0365], ["Hf", 0.782, 0.3642, 0.698], ["O", 0.3414, 0.9329, 0.6322], ["O", 0.3011, 0.5066, 0.5121], ["B", 0.3308, 0.8435, 0.705], ["O", 0.6859, 0.9689, 0.734], ["O", 0.6418, 0.3723, 0.4207], ["B", 0.2132, 0.2666, 0.6604], ["O", 0.3256, 0.4466, 0.0128], ["O", 0.045, 0.8638, 0.4016], ["O", 0.8811, 0.1145, 0.2081], ["B", 0.2332, 0.0237, 0.979], ["O", 0.6692, 0.2241, 0.0255], ["Hf", 0.0675, 0.6928, 0.3307], ["B", 0.9904, 0.9253, 0.7041], ["O", 0.3335, 0.6518, 0.0407], ["O", 0.7214, 0.1661, 0.7294]]}, "structure_after_r2scan": {"lattice_angstrom": [[12.119, -0.008, 0.133], [-0.008, 11.72, -0.076], [0.133, -0.076, 11.436]], "sites_fractional": [["O", 0.2557, 0.6082, 0.7931], ["B", 0.5936, 0.0361, 0.1672], ["O", 0.7111, 0.6723, 0.3237], ["O", 0.4338, 0.5512, 0.7265], ["B", 0.3539, 0.6286, 0.7301], ["O", 0.1957, 0.0216, 0.8668], ["Hf", 0.9639, 0.5909, 0.6563], ["Hf", 0.5981, 0.4108, 0.972], ["B", 0.2523, 0.0951, 0.3262], ["O", 0.6229, 0.3992, 0.6265], ["O", 0.2307, 0.846, 0.7645], ["B", 0.577, 0.2267, 0.0933], ["O", 0.2704, 0.1343, 0.0104], ["B", 0.2118, 0.5866, 0.5229], ["O", 0.2884, 0.3268, 0.7217], ["O", 0.2377, 0.3032, 0.1241], ["B", 0.1557, 0.6003, 0.7481], ["B", 0.88, 0.8058, 0.8397], ["O", 0.1915, 0.67, 0.4493], ["Hf", 0.2971, 0.7901, 0.1253], ["O", 0.3846, 0.4415, 0.334], ["O", 0.5263, 0.3277, 0.1046], ["O", 0.4187, 0.6382, 0.3196], ["O", 0.8392, 0.9762, 0.334], ["O", 0.5852, 0.9382, 0.0999], ["B", 0.7261, 0.7339, 0.9518], ["O", 0.8591, 0.7194, 0.7556], ["O", 0.5225, 0.9358, 0.6249], ["B", 0.6421, 0.4328, 0.3205], ["O", 0.5171, 0.3318, 0.842], ["O", 0.7371, 0.3654, 0.8512], ["B", 0.1733, 0.9472, 0.7798], ["O", 0.2055, 0.3744, 0.3782], ["O", 0.0998, 0.2866, 0.689], ["O", 0.5531, 0.7805, 0.3759], ["O", 0.2369, 0.1929, 0.5745], ["O", 0.9146, 0.2368, 0.039], ["B", 0.4571, 0.5288, 0.3161], ["B", 0.9948, 0.3177, 0.703], ["O", 0.9903, 0.2897, 0.2212], ["O", 0.5035, 0.5482, 0.9815], ["Hf", 0.4418, 0.3841, 0.7092], ["B", 0.7262, 0.1474, 0.6155], ["B", 0.572, 0.3649, 0.5219], ["O", 0.4669, 0.3305, 0.5391], ["B", 0.0846, 0.9821, 0.3734], ["B", 0.7646, 0.499, 0.1643], ["Hf", 0.1014, 0.4057, 0.2539], ["O", 0.6544, 0.7587, 0.0397], ["O", 0.0348, 0.5403, 0.3224], ["O", 0.5633, 0.5078, 0.2853], ["O", 0.194, 0.0023, 0.3706], ["B", 0.8166, 0.6666, 0.2763], ["O", 0.9502, 0.4145, 0.6432], ["O", 0.6672, 0.0402, 0.2583], ["B", 0.6609, 0.7539, 0.3936], ["B", 0.2523, 0.4153, 0.0796], ["O", 0.8346, 0.5912, 0.1869], ["O", 0.1597, 0.7543, 0.2058], ["O", 0.2379, 0.1224, 0.213], ["O", 0.0542, 0.6106, 0.7993], ["B", 0.7759, 0.6375, 0.7764], ["B", 0.6621, 0.8546, 0.1088], ["O", 0.9578, 0.6997, 0.5296], ["B", 0.255, 0.1869, 0.1158], ["B", 0.4237, 0.983, 0.5961], ["O", 0.7918, 0.5505, 0.6983], ["O", 0.413, 0.0948, 0.5696], ["O", 0.5349, 0.1293, 0.1425], ["O", 0.092, 0.9722, 0.7014], ["Hf", 0.8071, 0.2184, 0.9178], ["O", 0.8195, 0.801, 0.9401], ["Hf", 0.8829, 0.8435, 0.4749], ["O", 0.7766, 0.2356, 0.5666], ["B", 0.6244, 0.979, 0.64], ["B", 0.2946, 0.4374, 0.4065], ["O", 0.7055, 0.649, 0.8684], ["O", 0.7467, 0.8675, 0.1874], ["O", 0.0142, 0.0703, 0.3456], ["O", 0.7219, 0.8124, 0.474], ["O", 0.674, 0.056, 0.5648], ["B", 0.4635, 0.7461, 0.3121], ["O", 0.1723, 0.4864, 0.1215], ["B", 0.9146, 0.0611, 0.2956], ["B", 0.3956, 0.5532, 0.0118], ["O", 0.7389, 0.4284, 0.2587], ["B", 0.3258, 0.1471, 0.5159], ["O", 0.9158, 0.9328, 0.6191], ["B", 0.7479, 0.9615, 0.2594], ["O", 0.3265, 0.1463, 0.3956], ["O", 0.1419, 0.5797, 0.6253], ["O", 0.7844, 0.0469, 0.895], ["O", 0.9573, 0.8835, 0.8157], ["B", 0.7281, 0.0419, 0.7967], ["O", 0.4103, 0.8211, 0.2436], ["O", 0.9149, 0.2656, 0.7698], ["B", 0.9313, 0.2191, 0.1541], ["O", 0.8989, 0.7366, 0.3169], ["O", 0.3641, 0.7277, 0.6673], ["O", 0.7304, 0.4772, 0.0571], ["O", 0.2754, 0.9282, 0.0306], ["Hf", 0.7762, 0.3683, 0.6855], ["O", 0.331, 0.917, 0.6047], ["O", 0.2893, 0.5037, 0.5094], ["B", 0.309, 0.8284, 0.6785], ["O", 0.678, 0.9516, 0.7427], ["O", 0.6314, 0.3715, 0.42], ["B", 0.2108, 0.2693, 0.6632], ["O", 0.3396, 0.448, 0.0137], ["O", 0.0418, 0.8779, 0.4012], ["O", 0.8834, 0.1211, 0.2027], ["B", 0.2498, 0.0237, 0.9723], ["O", 0.6719, 0.2241, 0.0217], ["Hf", 0.0715, 0.702, 0.3383], ["B", 0.9877, 0.9309, 0.7082], ["O", 0.3453, 0.6543, 0.0419], ["O", 0.7201, 0.1496, 0.7406]]}, "run_times": ["r²SCAN and HSE06 on the channel in our DFT code, 2 runs (3 to 12 atoms): 17 to 235 s each on 16 vCPUs (AMD EPYC, Intel Xeon).", "melt, quench and vibrations of the glass with PET-MAD, 6 runs (117 atoms): 2,475 to 3,810 s each on 4 vCPUs (AMD EPYC).", "r²SCAN relaxation of the glass in our DFT code, 6 runs (117 atoms): 193 to 796 s each on 16 vCPUs (AMD EPYC).", "levels of the glass in our DFT code, once with HSE06 and twice with dielectric-dependent PBE0, 6 runs (117 atoms): 282 to 565 s each on 16 vCPUs (AMD EPYC, Intel Xeon).", "melt and quench of the film with PET-MAD, 16 runs (181 atoms): 1,785 to 5,230 s each on 4 vCPUs (AMD EPYC, Intel Xeon).", "relaxation of the sheet on the film with PET-MAD and D3, 16 runs (217 atoms): 656 to 1,534 s each on 4 vCPUs (AMD EPYC).", "r²SCAN+rVV10 relaxation of the stack in our DFT code, 16 runs (217 atoms): 129 to 228 s each on 16 vCPUs (AMD EPYC, Intel Xeon)."]}